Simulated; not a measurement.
{"formula": "YScSbTe", "space_group": "R3m", "property": "electric field gradients and quadrupole couplings", "method": {"name": "r²SCAN+rVV10", "program": "dft", "known_error": "In our tests on 74 crystals, none a known magnet or with a U, 83 quadrupole couplings lay typically 10% from the measured ones, but small ones can be far off, and in four salts with nearly degenerate d orbitals Fe's Mössbauer splittings were mostly 1.6 to 3 times too large."}, "notes": ["The gradients are for atoms at rest. Vzz is the tensor's principal value of largest size. A coupling is the size of eQVzz/h, for the isotope's tabulated quadrupole moment Q (Stone, IAEA, INDC(NDS)-0833, 2021).", "Spin–orbit coupling is left out, which can move the gradients at and beside Sb and Te. In our tests it moved some heavy elements' by next to nothing, and Bi's in Bi₂Se₃ by over half.", "The gradients are those of the magnetic state, whose order, uneven filling of the orbitals or slight distortion can give a site a gradient or an asymmetry that the structure's symmetry forbids. Where it makes a site's atoms differ, the largest is given. An NQR line leaves out the hyperfine field of that order, which would split it."], "caution": "Some of these results are doubtful; see the notes after them.", "structure": {"cell": {"a": 4.164, "c": 21.929}, "sites": [["Y", "3a", 0, 0, 0], ["Sc", "3a", 0, 0, 0.1771], ["Sb", "3a", 0, 0, 0.5811], ["Te", "3a", 0, 0, 0.7605]], "relaxed_in": "r²SCAN+rVV10", "starting_structure": "a calculated one from the Alexandria database"}, "values": {"sites": {"Y": {"Vzz_1e21_V_per_m2": -1.86, "asymmetry": 0.0}, "Sc": {"Vzz_1e21_V_per_m2": -0.15, "asymmetry": 0.0, "isotope": "45Sc", "quadrupole_coupling_size_MHz": 0.802, "highest_NQR_line_MHz": 0.172}, "Sb": {"Vzz_1e21_V_per_m2": 2.25, "asymmetry": 0.0, "Vzz_axis": "along c", "isotope": "121Sb", "quadrupole_coupling_size_MHz": 29.5, "highest_NQR_line_MHz": 8.85}, "Te": {"Vzz_1e21_V_per_m2": 0.98, "asymmetry": 0.0}}}, "ground_state": {"method": "r²SCAN+rVV10", "program": "dft", "energy_above_hull_meV_per_atom": 69, "magnetic_order": "ferromagnetic", "kind_of_order_is_decided_in_this_method": false}, "notes_on_the_results": {"notes": ["By Löwdin's projections, Sb's p orbital along the axis of Vzz holds 1.34 electrons, and the two across it 1.35 each on average. These counts move charge from anions to cations, so they compare only between sites with like neighbours, and to about 0.03 electron. In our tests an imbalance of under 0.2 electron followed the gradient poorly.", "At Y, Sc and Te, a coarser mesh of k-points may change the gradient by up to a quarter, or by 0.04 × 10²¹ V/m² where it is small.", "The remaining notes are on the crystal's structure and ground state.", "The magnetic order is undecided, since the lowest states are too close to rank with confidence. DFT often gives a metal weak moments that the real one lacks, so this one's may not be real."]}, "run_times": {"this_property": ["r²SCAN+rVV10 single point with electric field gradients, 2 runs (4 atoms, spin-polarised): 63 s (4,000 k-points) and 2.4 min (10,584 k-points) on 16 vCPUs (AMD EPYC).", "r²SCAN+rVV10 single point (4 atoms, 2,048 k-points, spin-polarised): 49 s on 16 vCPUs (AMD EPYC).", "Together these used 68 vCPU-minutes."]}}